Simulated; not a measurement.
{"formula": "Bi2Ti4O11", "space_group": "C2/c", "property": "band gap", "method": {"name": "HSE06, without phonons or spin–orbit coupling, but for the values that name the coupling", "program": "dft", "known_error": "In our tests on 25 oxides of early transition metals to which it gave 2 to 4 eV, HSE06 missed the measured gap, mostly an edge of absorption, by 0.4 eV on average, and was usually too wide."}, "notes": ["The change that spin–orbit coupling makes to the gap is from HSE06 made self-consistent with it.", "Coordinates of k are in the reciprocal axes of the conventional cell."], "structure": {"cell": {"a": 14.673, "b": 3.805, "c": 15, "beta": 93.01}, "sites": [["Bi", "8f", 0.1788, 0.1717, 0.3197], ["Ti", "8f", 0.0522, 0.2508, 0.6403], ["Ti", "8f", 0.1464, 0.26, 0.0171], ["O", "4e", 0, 0.7718, 0.25], ["O", "8f", 0.054, 0.2496, 0.9254], ["O", "8f", 0.0786, 0.2519, 0.1285], ["O", "8f", 0.1376, 0.2469, 0.5345], ["O", "8f", 0.1839, 0.259, 0.7228], ["O", "8f", 0.2308, 0.2335, 0.9171]], "relaxed_in": "r²SCAN", "starting_structure": "a measured one from the Crystallography Open Database"}, "values": {"band_gap_eV": 3.6, "gap_type": "indirect", "valence_top_at": "zone-boundary point k = (0.5, 0.5, −0.5)", "conduction_bottom_at": "Γ", "least_direct_gap_eV": 3.95, "least_direct_gap_at": "Γ", "band_gap_with_spin_orbit_eV": 3.59, "least_direct_gap_with_spin_orbit_eV": 3.94}, "measured": ["Measured: optical gap 3.24 eV (monoclinic, powder, UV-Vis diffuse reflectance)."], "ground_state": {"method": "r²SCAN", "program": "dft", "energy_above_hull_meV_per_atom": 0, "band_gap_eV": 2.56, "band_gap_with_spin_orbit_eV": 2.55, "magnetic_order": "none"}, "run_times": {"this_property": ["HSE06 single point with band energies, 2 runs (34 atoms): 40 s (15 k-points, bands at 1 k-point) and 62 s (24 k-points, bands at 3 k-points) on 16 vCPUs (AMD EPYC).", "HSE06+SOC single point with band energies (34 atoms, 15 k-points, bands at 1 k-point): 6.8 min on 8 vCPUs (AMD EPYC).", "Together these used 82 vCPU-minutes."]}}